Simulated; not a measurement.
{"formula": "Tl3CeY2S6", "space_group": "C2/m", "property": "effective masses", "method": {"name": "r²SCAN+rVV10 without spin–orbit coupling or phonons, as the bare bands' conductivity masses, averaged over each edge's carriers at 300 K", "program": "The DFT code and BoltzTraP2 26.3.1"}, "notes": ["A carrier's mass is the harmonic mean over directions.", "The distance to the next band is the least at one k-point, among the states within 0.1 eV of the edge.", "A density-of-states mass is that of one band with both spins which would hold as many carriers.", "Spin–orbit coupling on its heavy atoms can change the masses markedly.", "The moments are held in their order, which a real crystal may have lost at 300 K. Another order, even of nearly the same energy, can halve or double a heavy mass.", "Values are capped at 50 mₑ. A heavier mass is only rough, and the interpolation's noise can make it far too light.", "Coordinates of k are in the reciprocal axes of the conventional cell.", "The remaining notes are on the crystal's structure and ground state.", "r²SCAN leaves the 4f electron of trivalent Ce at the Fermi level, which can make an insulator a metal. A partly filled 4f shell has several states in r²SCAN, and a calculation can end in one that is up to 0.1 eV per atom above the lowest.", "The ground state leaves out spin–orbit coupling, which may narrow or close its gap.", "r²SCAN+rVV10 can choose the wrong magnetic order, or give one to a crystal that really has none."], "caution": "Some of these results are doubtful; see the notes after them.", "structure": {"cell": {"a": 7.038, "b": 12.184, "c": 7.791, "beta": 107.51}, "sites": [["Tl", "2a", 0, 0, 0], ["Tl", "4g", 0, 0.335, 0], ["Ce", "2d", 0, 0.5, 0.5], ["Y", "4h", 0, 0.1667, 0.5], ["S", "4i", 0.2234, 0, 0.7004], ["S", "8j", 0.2394, 0.3282, 0.703]], "relaxed_in": "r²SCAN+rVV10", "starting_structure": "a calculated one from the Alexandria database"}, "values": {"electron_mass_mₑ": 3.1, "electron_masses_by_direction_mₑ": {"at 14° from the normal to the ab plane": 2.0, "at 14° from a": 3.4, "along b": 6.1}, "electron_density_of_states_mass_mₑ": 3.9, "effective_density_of_conduction_states_at_300_K_per_cm3": 2e+20, "conduction_bottom_at": "near k = (0.56, 0.33, −0.51)", "distance_to_the_next_conduction_band_of_its_spin_eV": 0.01, "distance_to_the_conduction_bottom_of_the_other_spin_eV": 0.15, "hole_mass_mₑ": "over 50", "hole_masses_by_direction_mₑ": {"at 6° from the normal to the bc plane": "over 50", "along b": "over 50", "at 6° from c": "over 50"}, "hole_density_of_states_mass_mₑ": 20, "effective_density_of_valence_states_at_300_K_per_cm3": 2.3e+21, "valence_top_at": "zone-boundary point k = (0, 0, 0.5)", "distance_to_the_next_valence_band_of_its_spin_eV": 0.95, "distance_to_the_valence_top_of_the_other_spin_eV": 0.92}, "ground_state": {"method": "r²SCAN+rVV10", "program": "dft", "energy_above_hull_meV_per_atom": 3, "magnetic_order": "ferromagnetic", "kind_of_order_is_decided_in_this_method": false}, "notes_on_the_results": {"notes": ["Holes, whose edge lies at the zone-boundary point k = (0, 0, 0.5): 640 mₑ at 6° from the normal to the bc plane, 790 along b and 880 at 6° from c, with a harmonic mean of 760. Their density-of-states mass, that of one band with both spins which would hold as many carriers as all their valleys do, is 20.5 mₑ. At the edge's own wavevector, the next band of its spin lies 0.95 eV lower. Among the states within 0.1 eV of the edge, that vertical distance is no smaller. The other spin's edge lies about 0.92 eV lower.", "HSE06 puts the conduction bottom at zone-boundary point k = (0, 1, 0), so the electrons' masses may differ from these.", "HSE06 puts the valence top in the other spin, so the holes' masses may differ from these.", "The gap of these bands, 0.86 eV, is well under HSE06's, 2.28, so their edges may be other states than the real ones, or have other shapes.", "The conduction band may be cerium's 4f, which r²SCAN misplaces.", "The remaining notes are on the crystal's structure and ground state.", "The magnetic order is undecided, since the lowest states are too close to rank with confidence.", "Beside the open 4f shell of trivalent Ce, the gap in r²SCAN+rVV10 usually opens at the 4f levels, and one of this size was typically a third of HSE06's in our tests."], "on_the_method": {"known_error": "We have no test on magnets or on bands as narrow as its electrons' and holes', whose masses depend strongly on the functional, and whose real carriers often hop as small polarons."}}, "run_times": {"this_property": ["r²SCAN+rVV10 single point with band energies, 8 runs (12 atoms, 160 k-points, spin-polarised): from 57 s (bands at 1 k-point) to 2.3 min (bands at 320 k-points) on 16 vCPUs (Intel Xeon), summing to 12 min.", "BoltzTraP2, band interpolation and Boltzmann transport (12 atoms, 9 bands, 592 irreducible k-points): 27 s on 4 vCPUs (Intel Xeon).", "Together these used 3.3 vCPU-hours."]}}